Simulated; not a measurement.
{"formula": "TiCuZnSn", "space_group": "Pmmm", "property": "Mössbauer parameters", "of": {"nucleus": "119Sn"}, "method": {"name": "r²SCAN", "program": "dft", "known_error": "In our tests its isomer shifts missed 27 measured ones by 0.12 mm/s on average, and its splittings were typically a quarter off, and too large for tin(II)."}, "notes": ["The parameters are for atoms at rest. Velocities are for the γ ray of 23.87 keV. The splitting has the sign of eQVzz, for the excited level's tabulated quadrupole moment Q of −132 mb (Stone, IAEA, INDC(NDS)-0833, 2021).", "The isomer shift is against CaSnO₃ or SnO₂, from the density at the nucleus by a straight line that is fitted to the measured shifts of 27 sites. How well it ranks similar crystals hasn't been tested.", "Spin–orbit coupling is left out, which can move the gradients at and beside Sn. In our tests it moved some heavy elements' by next to nothing, and Bi's in Bi₂Se₃ by over half."], "structure": {"cell": {"a": 3.905, "b": 4.011, "c": 4.057}, "sites": [["Ti", "1a", 0, 0, 0], ["Cu", "1g", 0, 0.5, 0.5], ["Zn", "1d", 0.5, 0, 0.5], ["Sn", "1f", 0.5, 0.5, 0]], "relaxed_in": "r²SCAN", "starting_structure": "a calculated one from the Alexandria database"}, "values": {"sites": {"Sn": {"isomer_shift_mm_per_s": 1.69, "quadrupole_splitting_mm_per_s": -1.48, "Vzz_1e21_V_per_m2": 17.7, "asymmetry": 0.19, "Vzz_axis": "along c"}}}, "ground_state": {"method": "r²SCAN", "program": "dft", "energy_above_hull_meV_per_atom": 45, "magnetic_order": "none"}, "notes_on_the_results": {"notes": ["By Löwdin's projections, Sn's valence shell holds 1.50 s and 3.43 p electrons, of which the p orbital along the axis of Vzz holds 1.08 electrons, and the two across it 1.18 each on average. These counts move charge from anions to cations, so they compare only between sites with like neighbours, and to about 0.03 electron. In our tests an imbalance of under 0.2 electron followed the gradient poorly. In a few test crystals an s electron was worth about +3.6 mm/s of shift, and a p electron −0.4."]}, "run_times": {"this_property": ["r²SCAN single point with electric field gradients, 2 runs (4 atoms): 19 s (6,240 k-points) and 26 s (15,960 k-points) on 16 vCPUs.", "r²SCAN single point (4 atoms, 3,380 k-points): 30 s on 4 vCPUs (AMD EPYC).", "Together these used 14 vCPU-minutes."]}}